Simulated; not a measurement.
{"formula": "Sc2N", "space_group": "I4_1/amd", "property": "magnetic ground state among collinear orders", "method": {"name": "r²SCAN", "program": "dft", "known_error": "On metals with no moment on V to Ni or in an f shell in our tests, it told rightly whether a magnet has a net moment or is an antiferromagnet in 4 of 7, gave moments to 7 of 18 that have no magnetic order, and made weak magnets' moments several times too large. Its competing phases and elements may have used any of our builds. Put on one zero, their energies agreed within 0.13 meV per atom in nine of ten, but about one magnetic run in fifty ended in another state."}, "notes": ["The moments are spins alone, and a site's is that within a sphere whose radius is about 0.4 of its atom's shortest bond."], "caution": "Some of these results are doubtful; see the notes after them.", "values": {"magnetic_order": "ferromagnetic", "kind_of_order_is_decided_in_this_method": true, "net_moment_μB_per_formula_unit": 0.75, "magnetisation_T": 0.18, "site_moments_μB": {"Sc": 0.15}, "spin_polarisation_at_fermi_level_percent": -6, "list_of_orders": [{"order": "parallel spins", "energy_meV_per_magnetic_atom": 0}, {"order": "no moments", "energy_meV_per_magnetic_atom": 10.8}]}, "structure": {"origin_choice": 2, "cell": {"a": 4.47, "c": 9.592}, "sites": [["Sc", "8e", 0, 0.25, 0.107], ["N", "4a", 0, 0.75, 0.125]], "relaxed_in": "r²SCAN", "starting_structure": "a calculated one from the Alexandria database"}, "ground_state": {"method": "r²SCAN", "program": "dft", "energy_above_hull_meV_per_atom": 68}, "notes_on_the_results": {"notes": ["By their coarse meshes of k-points, the list's energies can be several meV off.", "The polarisation is averaged over about 0.1 eV, and is negative since it favours the minority spin.", "Another structure of this formula, one from OQMD in space group R-3m, lies 19 meV per atom below the crystal.", "The pairs that N bridges at over 140° are Sc–N–Sc at 4.45 Å (180°) and 4.47 Å (171°). DFT often gives a metal weak moments that the real one lacks, so this one's may not be real.", "This is the lowest state found from eight collinear starts. The list's distances and energies, per Sc, are from rougher runs with fewer k-points, on the structure relaxed from parallel spins. With the two compared states relaxed and with the full k-points, the best other state lies 10.9 meV per Sc higher."]}}